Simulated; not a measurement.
{"formula": "KCeCu2Cl8", "space_group": "P-1", "property": "Bader charges", "method": {"name": "r²SCAN+U (U = 1 eV on Ce), with Bader's analysis of the density", "program": "our DFT code", "known_error": "In our tests on over 100 crystals, our DFT code's and VASP's mean charges of an element differed by 0.01 e in the median, and by about 0.3 e at most, in perchlorates, where our DFT code's match a calculation with all the electrons."}, "notes": ["Sites are numbered by element in the order of the structure's list, and are given only where an element's atoms differ by 0.05 e or more.", "A Bader charge is not an oxidation state: in a salt it's usually smaller, and in an alloy it also counts how the atoms share the space.", "Our own script averages the atoms' charges, and gives any maximum of the density on a bond between two like atoms of a non-metal or metalloid to those atoms.", "The remaining notes are on the crystal's structure and ground state.", "r²SCAN binds monovalent Cu in halides too weakly against divalent Cu and the metal, by 0.3 to 0.5 eV for each Cu atom in our tests against measurement. So it makes the real CuCl, CuBr and CuI unstable, and halides with less Cu too stable.", "r²SCAN+U can choose the wrong magnetic order, or give one to a crystal that really has none."], "caution": "The crystal's structure or ground state is in some doubt; see the notes after the results.", "structure": {"cell": {"a": 6.251, "b": 6.757, "c": 8.854, "alpha": 70.37, "beta": 80.41, "gamma": 81.95}, "sites": [["K", "1a", 0, 0, 0], ["Ce", "1g", 0, 0.5, 0.5], ["Cu", "2i", 0.4673, 0.5282, 0.8289], ["Cl", "2i", 0.1102, 0.488, 0.7859], ["Cl", "2i", 0.1378, 0.8647, 0.3466], ["Cl", "2i", 0.387, 0.3064, 0.4255], ["Cl", "2i", 0.4809, 0.7631, 0.9617]], "relaxed_in": "r²SCAN+U (U = 1 eV on Ce)", "starting_structure": "a calculated one from the Alexandria database"}, "values": {"mean_charges_e": {"K": 0.89, "Ce": 2.23, "Cu": 0.87, "Cl": -0.61}, "charges_of_unlike_sites_e": {"Cl1": -0.66, "Cl2": -0.61, "Cl3": -0.59, "Cl4": -0.58}, "mean_basin_volumes_Å3": {"K": 22.7, "Ce": 17.9, "Cu": 13.9, "Cl": 32.9}}, "ground_state": {"method": "r²SCAN+U", "program": "our DFT code", "energy_above_hull_meV_per_atom": 94, "magnetic_order": "antiferromagnetic"}, "notes_on_the_results": {"notes": ["The basins leave out 4% of the cell, where the density is under 0.001 electrons per bohr³.", "The remaining notes are on the crystal's structure and ground state.", "The crystal has moments on Cu, which has no U, and in our tests on such compounds the gap in r²SCAN+U was typically a third of HSE06's."]}, "run_times": {"this_property": ["Our DFT code, r²SCAN+U single point with Bader charges (24 atoms, 72 k-points, spin-polarised): 3.0 min on 16 vCPUs (AMD EPYC)."]}}